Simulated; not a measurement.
{"material": "amorphous SiO₂/largely crystalline HfO₂ with an oxide layer of 75% Ba and 25% V", "family": "dipole layers between amorphous silica and largely crystalline hafnia", "design": {"dopant": "V", "codopant": "Ba", "share": 75}, "added_cations_1e14_per_cm2": {"Ba": 5.44, "V": 1.81}, "method": "Learned potentials made this structure. NEP89 quenched the two films, and PET-MAD relaxed them, and then, with every mass set to 25 u, melted the middle of the stack at 5000 K, held it at 3200 K for 4.5 ps, cooled it to 1400 K in 9 ps and then to 100 K, and relaxed it. r²SCAN at 500 eV (PAW, Γ point, dipole correction) then relaxed it for up to 12 steps, towards 0.12 eV/Å. Atoms tagged 0 stayed where the potentials put them, and those tagged 2 moved as one body. The undoped stacks' and crystalline oxides' values were calculated beforehand in the DFT code, with the same PAW files. A threshold shift is the vacuum step of a blank, which is the same stack with a layer of HfO₂, less this stack's.", "check_against_measurements": "This method missed its check: for six elements, differences between mean shifts were 0.32 V off, where 0.25 was allowed and predicting no change gives 0.44. That supports a large change's direction, and not its size. The other quantities are unchecked. No measured shift was compared for Ba. No measured shift was compared for V.", "limits": "There is no silicon channel, gate metal or fixed charge, and the layer was put at the interface by hand. The potentials have no explicit long-range electrostatics. PET-MAD's energies favour large dipoles more than r²SCAN's do, so it probably exaggerates differences between layers. The slab's free faces can set its gap. The melt's height is fixed by an assumed volume for each oxide, which the added thickness mostly repeats.", "note": "This is one small glass. Its step scatters from glass to glass by 0.6 to 1.2 V, depending on the layer, so only the mean of many is a prediction. A state's shares are as the DFT code divides it among the atoms, and another division would give other shares.", "zero_of_the_shifts": "The blank only adds HfO₂ to HfO₂, which should shift nothing, yet its vacuum step lies 0.26 ± 0.05 V from that of the stack with no layer, for an unknown cause. So the zero of these shifts is unsure by about that much, and those from the blank were mostly more negative than the measured ones.", "threshold_shift_of_all_cells_V": {"mean": -1.229, "standard_error": 0.091, "cells": 128, "mean_from_the_stack_with_no_layer": -0.965}, "r2SCAN": {"vacuum_step_hafnia_less_silica_eV": 1.695, "slab_gap_eV": 1.567, "highest_filled_state_shares": {"O": 0.95, "Si": 0.0, "Hf": 0.05, "Ba": 0.0, "V": 0.0}, "lowest_empty_state_shares": {"O": 0.29, "Si": 0.01, "Hf": 0.0, "Ba": 0.01, "V": 0.69}, "threshold_shift_V": -3.321, "largest_force_left_eV_per_angstrom": 1.153, "dopants": {"Ba": {"effective_coordination_number": 6.01, "oxygen_bond_angstrom": 2.711, "share_of_its_oxygens_on_Si": 0.57, "share_of_its_oxygens_on_Hf": 0.5}, "V": {"effective_coordination_number": 3.79, "oxygen_bond_angstrom": 1.706, "share_of_its_oxygens_on_Si": 0.25, "share_of_its_oxygens_on_Hf": 0.38}}, "Si_O_Si_bridges": 42, "oxygens_on_one_Si": 12, "O_O_bonds": 0}, "structure_from_the_learned_potentials": {"cell_angstrom": [10.5, 10.5, 30.0], "elements": "O Si O O O O O O O O O O O Si Si Si O O Si Si O O O O Si Si O Si Si O Si O Si O O O O Si O Si Si O O O Si O O O O O Si O O O O O O O Si O Si O Si O O Si Si Si Si O O O O Hf O O O Hf O O O Hf O O Hf O O Hf Hf O O Hf O O O O Hf O O O O Hf Hf O Hf O Hf Hf O Hf O O O Hf O O Hf O O Hf O O O Hf Hf O Hf O O O O Hf Hf O O Hf O O O O O Hf O O O Ba Ba O O O V O V Ba O O O Ba O O O Ba Ba", "tags": "1001100011101111001100100000111001101100011111010110100111100001110011001211212221112211222111111221212222212112122211212211211122122112211122211111111111111111111", "positions_angstrom": [[4.537, 3.755, 16.711], [8.002, 7.991, 6.124], [7.133, 3.147, 7.495], [7.822, 6.64, 9.587], [3.211, 5.924, 11.084], [8.863, 3.274, 5.588], [6.727, 7.056, 5.738], [1.797, 2.548, 8.574], [8.991, 8.407, 12.889], [7.58, 4.712, 12.66], [2.708, 8.139, 9.723], [3.029, 1.208, 6.66], [0.111, 0.88, 9.872], [9.574, 7.279, 17.477], [0.83, 3.273, 11.949], [6.171, 5.288, 12.096], [7.755, 9.486, 5.463], [6.931, 1.698, 5.238], [8.682, 3.642, 13.206], [3.299, 7.268, 14.688], [6.109, 5.636, 7.87], [7.339, 0.576, 7.599], [0.285, 3.466, 10.418], [2.779, 5.827, 8.476], [5.842, 5.8, 6.283], [6.678, 1.872, 8.366], [9.803, 2.257, 8.043], [6.895, 0.259, 6.04], [3.593, 9.486, 9.758], [4.82, 4.331, 12.572], [3.364, 5.124, 12.473], [10.271, 7.116, 8.256], [10.006, 3.238, 6.725], [0.372, 9.73, 11.823], [4.689, 9.548, 10.944], [5.298, 10.439, 6.042], [5.866, 6.753, 12.52], [7.477, 1.374, 11.388], [10.113, 4.796, 7.17], [2.876, 5.554, 6.876], [8.895, 7.682, 8.914], [7.188, 1.986, 9.868], [10.28, 3.968, 12.943], [1.982, 7.53, 15.526], [9.262, 9.23, 11.588], [1.226, 1.685, 12.059], [8.03, 8.326, 7.709], [6.112, 4.912, 10.47], [1.516, 6.285, 6.291], [9.277, 8.674, 16.668], [1.1, 0.408, 11.045], [4.183, 9.732, 8.208], [8.231, 10.466, 11.346], [0.881, 2.665, 6.076], [4.234, 6.1, 6.153], [9.377, 8.6, 10.108], [6.022, 1.417, 12.003], [3.019, 5.865, 13.83], [3.434, 6.698, 9.689], [3.01, 3.944, 6.683], [10.464, 6.344, 6.832], [6.355, 4.455, 5.468], [4.367, 0.51, 7.246], [2.302, 3.901, 12.236], [2.518, 0.154, 10.261], [6.316, 6.108, 9.377], [2.219, 2.569, 6.994], [7.271, 3.165, 5.882], [0.328, 2.337, 9.252], [5.008, 7.074, 9.547], [9.401, 7.14, 5.826], [5.075, 1.674, 8.148], [5.703, 9.964, 19.15], [9.105, 10.087, 24.334], [0.52, 7.214, 18.238], [7.531, 7.237, 21.048], [5.604, 8.624, 22.94], [10.391, 3.272, 19.446], [2.104, 0.846, 22.754], [2.105, 3.372, 22.942], [7.355, 0.881, 24.709], [9.271, 6.221, 20.555], [3.349, 5.678, 18.155], [0.207, 7.508, 21.1], [7.354, 7.505, 23.23], [3.853, 6.131, 24.701], [7.194, 2.156, 21.066], [2.051, 1.123, 20.567], [2.105, 10.089, 24.335], [3.856, 8.939, 24.761], [9.103, 0.841, 22.751], [5.665, 0.778, 20.63], [8.54, 4.371, 20.291], [8.824, 9.51, 19.143], [5.808, 9.796, 13.771], [9.819, 3.85, 17.616], [6.461, 3.948, 20.16], [3.855, 0.881, 24.705], [2.105, 8.622, 22.943], [4.685, 1.116, 16.693], [5.605, 6.098, 22.748], [2.861, 5.494, 20.061], [3.854, 2.256, 23.234], [9.104, 3.367, 22.945], [5.605, 4.84, 24.33], [7.352, 3.691, 24.76], [3.853, 7.507, 23.232], [8.127, 4.32, 16.624], [7.354, 8.939, 24.757], [9.91, 0.019, 17.561], [8.461, 3.503, 14.764], [0.356, 3.688, 24.76], [6.948, 2.495, 16.695], [5.606, 10.09, 24.334], [9.106, 8.618, 22.942], [0.352, 6.129, 24.71], [9.094, 0.443, 20.674], [3.892, 1.811, 21.151], [9.108, 6.091, 22.749], [1.329, 8.6, 19.74], [2.099, 6.095, 22.751], [3.855, 3.69, 24.76], [4.694, 4.762, 20.474], [7.127, 8.514, 19.515], [0.354, 7.502, 23.235], [1.694, 2.452, 19.094], [5.266, 5.84, 17.284], [0.449, 10.148, 20.728], [0.355, 8.938, 24.762], [7.354, 6.132, 24.701], [2.908, 9.994, 19.899], [2.104, 4.839, 24.333], [7.353, 2.254, 23.235], [7.284, 10.021, 21.069], [6.686, 4.615, 18.292], [0.355, 2.253, 23.234], [5.604, 3.373, 22.94], [0.157, 2.109, 21.171], [0.799, 5.008, 20.046], [2.9, 7.392, 20.303], [5.607, 0.847, 22.753], [9.105, 4.838, 24.334], [0.352, 0.879, 24.706], [3.648, 0.61, 13.032], [8.541, 6.954, 18.73], [0.492, 9.358, 14.539], [3.866, 9.26, 17.575], [10.17, 0.724, 15.832], [5.561, 2.33, 19.171], [9.332, 1.498, 18.958], [5.384, 2.454, 17.404], [4.56, 7.128, 15.678], [4.485, 9.706, 12.797], [5.713, 2.047, 14.386], [3.456, 8.442, 13.522], [8.464, 2.314, 12.283], [9.33, 6.109, 16.345], [7.252, 7.596, 14.601], [5.876, 7.472, 18.2], [6.65, 5.459, 15.861], [1.143, 9.777, 18.003], [4.135, 2.364, 10.742], [1.396, 5.093, 16.587]]}, "structure_after_r2SCAN": {"cell_angstrom": [10.5, 10.5, 30.0], "elements": "O Si O O O O O O O O O O O Si Si Si O O Si Si O O O O Si Si O Si Si O Si O Si O O O O Si O Si Si O O O Si O O O O O Si O O O O O O O Si O Si O Si O O Si Si Si Si O O O O Hf O O O Hf O O O Hf O O Hf O O Hf Hf O O Hf O O O O Hf O O O O Hf Hf O Hf O Hf Hf O Hf O O O Hf O O Hf O O Hf O O O Hf Hf O Hf O O O O Hf Hf O O Hf O O O O O Hf O O O Ba Ba O O O V O V Ba O O O Ba O O O Ba Ba", "tags": "1001100011101111001100100000111001101100011111010110100111100001110011001211212221112211222111111221212222212112122211212211211122122112211122211111111111111111111", "positions_angstrom": [[4.265, 3.549, 16.793], [8.002, 7.991, 6.124], [7.133, 3.147, 7.495], [7.821, 6.623, 9.56], [3.197, 5.916, 11.099], [8.863, 3.274, 5.588], [6.727, 7.056, 5.738], [1.797, 2.548, 8.574], [8.974, 8.34, 12.925], [7.59, 4.655, 12.611], [2.705, 8.105, 9.709], [3.029, 1.208, 6.66], [0.104, 0.865, 9.882], [9.091, 7.221, 17.527], [0.808, 3.245, 11.968], [6.151, 5.189, 12.072], [7.755, 9.486, 5.463], [6.931, 1.698, 5.238], [8.655, 3.588, 13.219], [3.131, 7.221, 14.646], [6.109, 5.636, 7.87], [7.339, 0.576, 7.599], [0.253, 3.436, 10.438], [2.779, 5.827, 8.476], [5.842, 5.8, 6.283], [6.678, 1.872, 8.366], [9.803, 2.257, 8.043], [6.895, 0.259, 6.04], [3.562, 9.462, 9.736], [4.79, 4.296, 12.559], [3.34, 5.09, 12.481], [10.271, 7.116, 8.256], [10.006, 3.238, 6.725], [0.347, 9.71, 11.88], [4.69, 9.549, 10.88], [5.298, 10.439, 6.042], [5.881, 6.682, 12.425], [7.547, 1.349, 11.36], [10.113, 4.796, 7.17], [2.876, 5.554, 6.876], [8.895, 7.682, 8.914], [7.222, 1.956, 9.854], [10.275, 3.896, 13.019], [1.834, 7.588, 15.464], [9.255, 9.17, 11.632], [1.244, 1.659, 12.07], [8.03, 8.326, 7.709], [6.125, 4.834, 10.436], [1.516, 6.285, 6.291], [8.67, 8.559, 16.712], [1.066, 0.374, 11.074], [4.183, 9.732, 8.208], [8.249, 10.42, 11.344], [0.881, 2.665, 6.076], [4.234, 6.1, 6.153], [9.383, 8.554, 10.138], [6.128, 1.4, 12.035], [2.888, 5.796, 13.83], [3.441, 6.668, 9.707], [3.01, 3.944, 6.683], [10.464, 6.344, 6.832], [6.355, 4.455, 5.468], [4.367, 0.51, 7.246], [2.277, 3.877, 12.207], [2.473, 0.095, 10.272], [6.318, 6.065, 9.394], [2.219, 2.569, 6.994], [7.271, 3.165, 5.882], [0.327, 2.322, 9.262], [5.016, 7.039, 9.56], [9.401, 7.14, 5.826], [5.075, 1.674, 8.148], [5.05, 9.748, 19.436], [8.62, 10.034, 24.452], [0.105, 7.197, 18.111], [7.047, 7.163, 21.15], [5.12, 8.571, 23.059], [10.036, 3.233, 19.49], [1.62, 0.794, 22.872], [1.621, 3.319, 23.061], [6.87, 0.828, 24.828], [8.777, 6.191, 20.72], [2.959, 5.628, 17.892], [-0.241, 7.441, 21.141], [6.869, 7.452, 23.349], [3.368, 6.079, 24.82], [6.764, 2.102, 21.175], [1.534, 1.044, 20.669], [1.62, 10.036, 24.454], [3.371, 8.886, 24.88], [8.618, 0.788, 22.87], [5.195, 0.704, 20.778], [8.181, 4.324, 20.349], [8.118, 9.598, 19.117], [5.828, 9.452, 13.611], [9.491, 3.773, 17.62], [6.134, 3.861, 20.129], [3.37, 0.828, 24.824], [1.62, 8.569, 23.062], [4.509, 0.849, 16.767], [5.121, 6.045, 22.867], [2.487, 5.481, 19.803], [3.37, 2.204, 23.353], [8.62, 3.314, 23.064], [5.12, 4.788, 24.449], [6.867, 3.638, 24.879], [3.368, 7.455, 23.351], [7.82, 4.163, 16.673], [6.869, 8.886, 24.876], [9.138, 0.018, 17.586], [8.338, 3.426, 14.762], [-0.129, 3.635, 24.879], [6.727, 2.348, 16.88], [5.121, 10.037, 24.452], [8.622, 8.565, 23.061], [-0.133, 6.076, 24.829], [8.574, 0.485, 20.76], [3.415, 1.688, 21.232], [8.623, 6.038, 22.868], [0.719, 8.586, 19.673], [1.614, 6.043, 22.87], [3.37, 3.638, 24.879], [4.393, 4.789, 20.238], [6.6, 8.442, 19.633], [-0.131, 7.449, 23.354], [1.277, 2.318, 19.185], [4.978, 5.689, 17.242], [-0.147, 10.102, 20.723], [-0.13, 8.885, 24.88], [6.869, 6.079, 24.82], [2.235, 9.932, 19.827], [1.62, 4.787, 24.452], [6.869, 2.201, 23.354], [6.824, 9.969, 21.19], [6.436, 4.537, 18.285], [-0.13, 2.2, 23.353], [5.12, 3.32, 23.058], [-0.311, 2.091, 21.257], [0.526, 4.95, 19.959], [2.382, 7.37, 19.972], [5.122, 0.794, 22.872], [8.62, 4.786, 24.453], [-0.132, 0.826, 24.824], [3.747, 0.481, 13.062], [8.182, 6.96, 18.877], [0.127, 9.439, 14.795], [3.402, 8.954, 17.712], [8.986, 0.543, 15.725], [5.246, 2.174, 19.223], [8.842, 1.534, 19.027], [5.082, 2.247, 17.46], [4.382, 7.112, 15.647], [4.436, 9.512, 12.727], [6.519, 1.159, 14.626], [3.345, 8.306, 13.405], [8.546, 2.268, 12.261], [8.858, 6.025, 16.417], [7.118, 7.354, 14.615], [5.487, 7.321, 18.251], [6.284, 5.247, 15.82], [0.414, 9.804, 17.844], [4.141, 2.221, 10.963], [0.917, 5.131, 16.399]]}, "run_times": ["melt and quench of 2 cells with the learned potential PET-MAD, 64 runs (163 atoms): 2,195 to 5,053 s each on 4 vCPUs (AMD EPYC, Intel Xeon).", "r²SCAN relaxation, 128 runs (163 atoms): 127 to 901 s each on 16 vCPUs (AMD EPYC, Intel Xeon).", "HSE06 single point, 4 runs (163 atoms): 440 to 866 s each on 16 vCPUs (AMD EPYC, Intel Xeon)."]}